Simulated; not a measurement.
{"formula": "Ba(AsF6)(BF4)", "space_group": "Pnma", "property": "effective masses", "method": {"name": "r²SCAN without spin–orbit coupling or phonons, as the bare bands' conductivity masses, averaged over each edge's carriers at 300 K", "program": "The DFT code and BoltzTraP2 26.3.1", "known_error": "We have no test on bands as narrow as its holes', whose masses depend strongly on the functional, and whose real carriers often hop as small polarons, while in our tests the electrons' masses of 12 semiconductors were 8% off HSE06's."}, "notes": ["A carrier's mass is the harmonic mean over directions.", "The distance to the next band is the least at one k-point, among the states within 0.1 eV of the edge.", "A density-of-states mass gives the effective density of states at 300 K, and can lie under the conductivity mass where a band isn't parabolic.", "Values are capped at 50 mₑ. A heavier mass is only rough, and the interpolation's noise can make it far too light.", "The remaining notes are on the crystal's structure and ground state.", "The gap of a halide in r²SCAN is typically 25 to 35% too narrow, by our tests."], "structure": {"cell": {"a": 10.519, "b": 6.346, "c": 11.949}, "sites": [["Ba", "4c", 0.2372, 0.25, 0.1105], ["B", "4c", 0.3602, 0.25, 0.4281], ["As", "4c", 0.4818, 0.25, 0.8009], ["F", "4c", 0.0773, 0.25, 0.815], ["F", "4c", 0.3245, 0.25, 0.3153], ["F", "4c", 0.3864, 0.25, 0.9202], ["F", "4c", 0.4927, 0.25, 0.4353], ["F", "8d", 0.0757, 0.0552, 0.6368], ["F", "8d", 0.115, 0.5555, 0.2427], ["F", "8d", 0.1888, 0.571, 0.9807]], "relaxed_in": "r²SCAN", "starting_structure": "a calculated one from the Materials Project"}, "values": {"electron_mass_mₑ": 1.4, "electron_masses_by_direction_mₑ": {"along b": 1.4, "along c": 1.4, "along a": 1.4}, "electron_density_of_states_mass_mₑ": 1.3, "effective_density_of_conduction_states_at_300_K_per_cm3": 3.8e+19, "conduction_bottom_at": "Γ", "distance_to_the_next_conduction_band_eV": 0.17, "hole_mass_mₑ": "over 50", "hole_masses_by_direction_mₑ": {"along b": 18, "along a": "over 50", "along c": "over 50"}, "hole_density_of_states_mass_mₑ": 19, "effective_density_of_valence_states_at_300_K_per_cm3": 2.1e+21, "valence_top_at": "Γ", "distance_to_the_next_valence_band_eV": 0.0}, "ground_state": {"method": "r²SCAN", "program": "dft", "energy_above_hull_meV_per_atom": 0, "magnetic_order": "none"}, "notes_on_the_results": {"notes": ["Holes, whose edge lies at Γ: 17.9 mₑ along b, 480 along a and 560 along c, with a harmonic mean of 50. Their density-of-states mass, with all bands and valleys, is 19.0 mₑ. At the edge's own wavevector, the next band lies 0.01 eV lower. Among the states within 0.1 eV of the edge, that vertical distance falls to zero."]}, "run_times": {"this_property": ["r²SCAN single point with band energies, 6 runs (52 atoms, 12 k-points): from 24 s (bands at 20 k-points) to 2.2 min (bands at 320 k-points) on 16 vCPUs (AMD EPYC), summing to 8.2 min.", "BoltzTraP2, band interpolation and Boltzmann transport (52 atoms, 24 bands, 220 irreducible k-points): 9 s on 4 vCPUs (AMD EPYC).", "Together these used 2.2 vCPU-hours."]}}